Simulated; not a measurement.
{"formula": "KCaMnBr6", "space_group": "P-31c", "property": "orbital make-up of the electronic states", "method": {"name": "r²SCAN+U+rVV10 (U = 1.7 eV on Mn), with Löwdin's projections of the states", "program": "our DFT code", "known_error": "In our tests on eleven compounds of Cr to Ni, VASP's U, which acts on other orbitals than our DFT code's, gave the d states 1 to 9 points more of the valence edge, in one made the lowest empty state another band's, and moved the d states' centre up by up to 0.4 eV and the anion's p down by up to 0.6 in the five where those were compared, while another choice of orbitals often changes a share by 10 to 60% of itself."}, "notes": ["Our DFT code projects the states on free atoms' orbitals, made orthogonal by Löwdin's method, and our own script averages over energy, so counts and shares are approximate.", "A shell's centre is the mean energy of the middle 80% of its filled states, over all its element's atoms, and its marks are the means around their 10% and 90% points. Its count includes its share of the bonds, so a formally empty shell has one too.", "Energies are from the Fermi level, and states are counted down to −12 eV, or −17 for K 3p and Br 4p. A shell may have gaps between its marks, so its centre is a mean and needn't be a level. Weight in a distant band can pull a mark far out, and the centre too.", "The U lowers the filled states of the shell that it acts on and raises the empty ones, so these figures depend on its size.", "Densities of states are of both spins, and are converged to about 5%, except beside narrow peaks and in dips. Those at the Fermi level are averaged over about 0.1 eV, so beside a steep edge they take in its tail.", "The empty d shell of K isn't projected on, though those of Ca, Sr and Ba are. So the other atoms' figures take in part of that weight, and can read up to about a fifth higher than they would beside one of those three.", "The rest of the states lies in shells that aren't named, such as most elements' outer s, or in no orbital, as between the atoms. Most metals' empty p shells aren't projected on, so their neighbours' counts and shares take in part of that weight.", "The empty d shell of Ca is projected on for the shares, and not for the counts.", "The d shell of Ca is wide enough to take in part of the neighbours' states, so its weight at the Fermi level can be too high.", "These states are calculated without spin–orbit coupling, which would split Br 4p.", "The remaining notes are on the crystal's structure and ground state.", "r²SCAN+U+rVV10 can choose the wrong magnetic order, or give one to a crystal that really has none."], "caution": "The crystal's structure or ground state is in some doubt; see the notes after the results.", "structure": {"cell": {"a": 7.124, "c": 13.462}, "sites": [["K", "2b", 0, 0, 0], ["Ca", "2c", "1/3", "2/3", 0.25], ["Mn", "2d", "2/3", "1/3", 0.25], ["Br", "12i", 0.0294, 0.3861, 0.6354]], "relaxed_in": "r²SCAN+U+rVV10 (U = 1.7 eV on Mn)", "starting_structure": "a calculated one from the Alexandria database"}, "values": {"filled_shells": {"K 3p": {"electrons_per_atom": 6.0, "centre_eV": -12.25, "lower_mark_eV": -12.3, "upper_mark_eV": -12.2}, "Mn 3d": {"electrons_per_atom": 5.1, "centre_eV": -3.86, "lower_mark_eV": -4.2, "upper_mark_eV": -1.6}, "Br 4p": {"electrons_per_atom": 5.6, "centre_eV": -1.72, "lower_mark_eV": -3.2, "upper_mark_eV": -0.7}}, "states_at_the_fermi_level_per_eV_per_atom": 1.04, "mean_states_per_eV_per_atom_in_ranges_from_the_fermi_level": {"−1.5 to 0 eV": 1.25, "−0.3 to 0 eV": 0.39, "0 to 0.3 eV": 0.35, "0 to 1.5 eV": 0.07}, "shares_at_the_fermi_level_percent": {"Br 4p": 76, "Mn 3d": 22, "Ca 3d": 1, "the rest": 2}, "states_at_the_fermi_level_per_eV_per_atom_of_its_element": {"Ca 3d": 0.056, "Mn 3d": 2.05, "Br 4p": 1.18}}, "ground_state": {"method": "r²SCAN+U+rVV10", "program": "our DFT code", "energy_above_hull_meV_per_atom": 90, "magnetic_order": "ferromagnetic", "kind_of_order_is_decided_in_this_method": false}, "notes_on_the_results": {"notes": ["Within 1.5 eV of the Fermi level the density of states, per eV and atom and averaged over about 0.1 eV, is highest (2.13) at −1.10 eV. It stays above half of that from −1.63 to −0.58 eV, which reaches beyond those 1.5 eV. Within 1.5 eV of the Fermi level it is lowest (0.000) at the upper end of that range.", "The remaining notes are on the crystal's structure and ground state.", "The magnetic order is undecided, since the lowest states are too close to rank with confidence.", "The Mn ions lie on a symmetry axis and, by a rough count from the net moment, may have their d level partly filled. Uniform strains that split it led to no clearly lower state, but no run started from a Jahn–Teller distortion that alternates from ion to ion. So r²SCAN+U+rVV10 could have missed a gap that needs such a distortion, or an order of the orbitals or charges.", "The electrons with a U may settle in several states, and this is the lowest that a search found in this cell.", "The crystal comes out as a metal with its U, which suits insulators: a U favours moments, and an order of charges or orbitals that would open a gap can be missed."]}, "run_times": {"this_property": ["Our DFT code, r²SCAN+U+rVV10 single point with density of states, 2 runs (18 atoms, 108 k-points, 605-point k-mesh for the density of states, spin-polarised): 2.6 to 3.0 min each on 16 vCPUs (Intel Xeon).", "Of these, the runs added for the analysis of the shells (methods run: r²SCAN+U+rVV10) used 48 vCPU-minutes.", "Of these, the runs added for the analysis of the Fermi level (methods run: r²SCAN+U+rVV10) used 42 vCPU-minutes.", "A calculation may also rest on runs that weren't added for it."]}}